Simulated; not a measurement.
{"formula": "Ca3Pd2Bi3", "space_group": "Cmcm", "property": "optical response and colour of a metal", "method": {"name": "r²SCAN+rVV10", "program": "dft", "known_error": "In our tests on 21 metals, its reflectance near 633 nm missed the measured one by 4 percentage points in the median, but by 19 to 28 in copper, TiN and AuAl₂, and in an earlier test by 38 in VN."}, "notes": ["The spectrum is that of independent particles, without local fields or spin–orbit coupling. The free electrons' damping isn't calculated, but taken as 0.1 eV. The transitions between bands are smeared by 0.1 eV, and their lifetimes, which would smooth peaks and dips, are left out.", "A reflectance is a flat surface's at normal incidence, and the colour is that of its mirror reflection in daylight. They and ε are means over polarisations. The film is free-standing and has that mean ε, and the sunlight is AM1.5G. The sphere is far smaller than the wavelength, and a value for a range is a mean over photon energy.", "The lowest plasmon is taken as the first energy at which ε₁ rises through zero with an ε₂ under 2, or under 5 if that zero is sharp. The strongest peak of energy loss can lie far higher. Over 8 eV ε₁ often grazes zero, so the plasmon can be many eV wide, and another zero could have counted. Its energy hasn't been tested against measurement."], "structure": {"cell": {"a": 4.654, "b": 11.337, "c": 15.738}, "sites": [["Ca", "4c", 0, 0.1436, 0.25], ["Ca", "8f", 0, 0.417, 0.1105], ["Pd", "8f", 0, 0.2972, 0.6078], ["Bi", "4c", 0, 0.8502, 0.25], ["Bi", "8f", 0, 0.1284, 0.0346]], "relaxed_in": "r²SCAN+rVV10", "starting_structure": "a calculated one from the Alexandria database"}, "values": {"unscreened_plasma_energy_of_free_electrons_eV": 2.64, "least_unscreened_plasma_energy_over_polarisations_eV": 2.17, "polarisation_of_plasmon_and_onset": "along a", "lowest_plasmon_eV": 12.54, "interband_onset_eV": null, "reflectance_percent": {"450 nm": 46, "550 nm": 44, "633 nm": 45, "650 nm": 45}, "permittivity_at_633_nm": {"ε1": 4.0, "ε2": 15}, "interband_ε2": {"0.5 eV": 25, "0.75 eV": 18, "1 eV": 16, "1.25 eV": 14, "1.5 eV": 16, "2 eV": 14, "3 eV": 11, "5 eV": 7.1}, "colour_CIELAB": {"L*": 72, "a*": 2, "b*": -2, "C*": 2}, "sunlight_absorbed_by_an_opaque_piece_percent": 54, "daylight_through_a_10_nm_film_percent": 31, "width_of_hyperbolic_range_eV": 0.0, "absorption_of_a_small_sphere_in_water_um2_per_um3": {"400 to 700 nm": 15, "700 to 1350 nm": 6.3}, "mean_interband_ε2_from_800_to_2500_nm": 17}, "ground_state": {"method": "r²SCAN+rVV10", "program": "dft", "energy_above_hull_meV_per_atom": 24, "magnetic_order": "none"}, "notes_on_the_results": {"notes": ["The free electrons' plasma energy is 2.64 eV (3.1 along a, 2.5 along b and 2.2 along c). The plasmon is given for light polarised along a, where the crystal conducts best. That polarisation's ε₁ first rises through zero at 1.11 eV, but with an ε₂ of 11 that is too damped to count as a plasmon. The lowest zero that is sharp, or has little loss, is the plasmon at 12.54 eV.", "Up to 8 eV, the mean ε₂ of the transitions between bands has a local peak of 18 at 1.7 eV. For light polarised along a, the ε₂ of the transitions between bands is already over 1 at 0.3 eV, the lowest energy that is looked at, so no onset is given. A clear window, in which it stays under 1 just above the plasmon, is looked for only where the plasmon lies under 5 eV.", "At 633 nm, by axis, ε is 7.1 + 9.7i along a, 1.2 + 17i along b and 3.6 + 18i along c. Depending on the polarisation, it reflects 36% along a, 49% along b and 49% along c, a contrast of 14 points by the unrounded values.", "The absorption of a small sphere of it in water has no strong, clear peak between 0.5 and 5 eV, but rises to 66 μm² per μm³ by 5 eV. The sphere's plasmon needs ε₁ near −3.5 and a small ε₂.", "From 2.62 eV to 4.82 eV, ε₁ is negative for one polarisation and positive for another, and that is the widest of several such stretches. But to count as hyperbolic it has to be larger in size than ε₂ in both, and no such range is 0.05 eV wide. Within that stretch it comes nearest at 2.88 eV, where ε is 3.9 + 13i along a, −3.3 + 11i along b and 2.1 + 13i along c."]}, "run_times": {"this_property": ["r²SCAN+rVV10 single point with independent-particle optics (16 atoms, 160 k-points, 40-point k-mesh for the optics, 276 bands, k·p interpolation between the k-points): 91 s on 16 vCPUs (AMD EPYC)."]}}